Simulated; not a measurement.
{"formula": "Rb2HPO4·2H2O", "space_group": "P2_1/c", "property": "dielectric response", "method": {"name": "r²SCAN perturbation theory, at 0 K", "program": "dft"}, "notes": ["Any group that turns in the real crystal, and would add to the static permittivity, is held here in one orientation.", "The indices and the reflectance, at normal incidence, hold well below the gap and above the vibrations, and the polarisability is by Clausius and Mossotti's relation. A single permittivity is a mean over directions, and the single index and the reflectance follow from the mean electronic permittivity. The principal indices are listed lowest first, and the birefringence is their spread.", "Tensors have x along a and y in the plane of a and b, and a Born tensor is that of the atom at its site's listed position, with a row for each direction of the field. An element's sites are numbered in the structure's order.", "The listed frequencies are harmonic, at Γ and transverse, with each degenerate set given once. Stability away from Γ wasn't calculated.", "The remaining notes are on the crystal's structure and ground state.", "The gap in r²SCAN is typically 20 to 30% too narrow, by our tests."], "caution": "Some of these results are doubtful; see the notes after them.", "structure": {"cell": {"a": 7.411, "b": 13.623, "c": 7.778, "beta": 118.32}, "sites": [["Rb", "4e", 0.24, 0.0811, 0.2589], ["Rb", "4e", 0.247, 0.7346, 0.757], ["H", "4e", 0.1849, 0.5255, 0.3874], ["H", "4e", 0.1556, 0.5843, 0.9589], ["H", "4e", 0.2604, 0.2348, 0.9908], ["H", "4e", 0.3302, 0.5267, 0.1303], ["H", "4e", 0.3625, 0.582, 0.5646], ["P", "4e", 0.2358, 0.1456, 0.7394], ["O", "4e", 0.0774, 0.0792, 0.754], ["O", "4e", 0.1307, 0.2211, 0.5756], ["O", "4e", 0.2156, 0.5847, 0.4696], ["O", "4e", 0.301, 0.5892, 0.058], ["O", "4e", 0.3539, 0.2049, 0.9415], ["O", "4e", 0.405, 0.0898, 0.722]], "relaxed_in": "r²SCAN", "starting_structure": "a measured one from the Crystallography Open Database"}, "values": {"static_permittivity": 7.13, "electronic_permittivity": 2.27, "ionic_permittivity": 4.85, "refractive_index": 1.51, "principal_refractive_indices": [1.499, 1.511, 1.513], "birefringence": 0.014, "reflectance_below_the_gap": 0.041, "electronic_polarisability_Å3_per_formula_unit": 12.3, "static_permittivity_tensor": [[7.07, 0, -1.15], [0, 6.36, 0], [-1.15, 0, 7.95]], "electronic_permittivity_tensor": [[2.25, 0, 0.01], [0, 2.29, 0], [0.01, 0, 2.28]], "born_charges_e": [{"site": "Rb1", "mean": 1.24, "tensor": [[1.21, 0.02, 0], [0.02, 1.28, -0.02], [0.02, -0.01, 1.24]]}, {"site": "Rb2", "mean": 1.24, "tensor": [[1.22, 0.01, 0.09], [0, 1.25, -0.02], [0.1, -0.01, 1.25]]}, {"site": "H1", "mean": 0.62, "tensor": [[0.26, 0.04, -0.04], [0.12, 0.97, 0.48], [0.02, 0.46, 0.62]]}, {"site": "H2", "mean": 0.6, "tensor": [[0.67, -0.08, 0.5], [-0.12, 0.28, -0.1], [0.41, -0.03, 0.84]]}, {"site": "H3", "mean": 0.84, "tensor": [[1.13, -0.44, -0.49], [-0.71, 0.69, 0.36], [-0.83, 0.42, 0.7]]}, {"site": "H4", "mean": 0.61, "tensor": [[0.28, 0.01, -0.05], [-0.08, 1.06, -0.39], [0, -0.39, 0.49]]}, {"site": "H5", "mean": 0.6, "tensor": [[0.69, 0.12, 0.5], [0.16, 0.28, 0.12], [0.41, 0.06, 0.84]]}, {"site": "P", "mean": 3.17, "tensor": [[3.09, 0.02, -0.35], [-0.05, 3.28, -0.03], [0.02, -0.1, 3.12]]}, {"site": "O1", "mean": -1.65, "tensor": [[-1.83, -0.46, -0.1], [-0.49, -1.75, 0.19], [-0.18, 0.24, -1.37]]}, {"site": "O2", "mean": -1.67, "tensor": [[-1.41, -0.14, 0.2], [-0.21, -1.74, 0.65], [0.22, 0.73, -1.85]]}, {"site": "O3", "mean": -1.2, "tensor": [[-1.03, -0.12, -0.22], [-0.18, -1.24, -0.31], [-0.22, -0.23, -1.34]]}, {"site": "O4", "mean": -1.19, "tensor": [[-1.05, 0.09, -0.21], [0.15, -1.26, 0.28], [-0.21, 0.2, -1.27]]}, {"site": "O5", "mean": -1.56, "tensor": [[-1.31, 0.22, 0.28], [0.37, -1.43, -0.69], [0.37, -0.71, -1.95]]}, {"site": "O6", "mean": -1.64, "tensor": [[-1.92, 0.42, -0.13], [0.48, -1.66, -0.09], [-0.13, -0.16, -1.33]]}], "infrared_active_frequencies_cm-1": [35, 49, 51, 58, 66, 69, 71, 73, 79, 81, 90, 91, 101, 108, 111, 111, 120, 127, 129, 130, 141, 148, 150, 177, 202, 222, 227, 234, 242, 246, 252, 281, 281, 366, 381, 424, 446, 516, 521, 534, 540, 542, 577, 727, 727, 745, 746, 765, 771, 804, 806, 828, 829, 847, 856, 866, 877, 958, 991, 1037, 1038, 1071, 1088, 1093, 1100, 1332, 1334, 1676, 1677, 1710, 1712, 2590, 2667, 3272, 3273, 3298, 3315, 3320, 3321, 3383, 3406], "permittivity_that_each_adds": [0.0, 0.0, 0.6, 0.62, 0.03, 0.27, 0.15, 0.1, 0.12, 0.01, 0.06, 0.01, 0.53, 0.54, 0.12, 0.05, 0.01, 0.06, 0.01, 0.28, 0.09, 0.04, 0.03, 0.06, 0.04, 0.04, 0.0, 0.0, 0.09, 0.03, 0.05, 0.02, 0.07, 0.01, 0.02, 0.0, 0.05, 0.03, 0.04, 0.01, 0.0, 0.03, 0.01, 0.0, 0.02, 0.06, 0.0, 0.02, 0.0, 0.01, 0.0, 0.01, 0.01, 0.02, 0.0, 0.0, 0.03, 0.05, 0.03, 0.0, 0.0, 0.06, 0.01, 0.07, 0.0, 0.0, 0.01, 0.0, 0.0, 0.0, 0.0, 0.04, 0.02, 0.0, 0.02, 0.01, 0.0, 0.0, 0.01, 0.01, 0.0], "other_optical_frequencies_cm-1": [21, 34, 38, 51, 54, 54, 61, 65, 68, 73, 74, 75, 80, 92, 96, 102, 105, 109, 117, 121, 125, 129, 132, 138, 148, 152, 168, 193, 209, 225, 237, 244, 254, 259, 265, 300, 366, 376, 410, 439, 520, 531, 535, 545, 545, 582, 736, 736, 742, 742, 763, 765, 806, 807, 828, 830, 842, 844, 870, 877, 958, 999, 1037, 1037, 1075, 1084, 1089, 1111, 1333, 1333, 1683, 1684, 1719, 1719, 2590, 2690, 3272, 3272, 3290, 3291, 3333, 3333, 3350, 3350], "highest_polar_longitudinal_frequency_cm-1": 3409}, "ground_state": {"method": "r²SCAN", "program": "dft", "energy_above_hull_meV_per_atom": 0, "magnetic_order": "none"}, "notes_on_the_results": {"notes": ["Of the 4.85 that the ions add to the mean permittivity, 0.62 comes from the vibration at 58 cm⁻¹ (kinetic energy 79% Rb and 16% O), 0.60 from that at 51 cm⁻¹ (54% Rb and 38% O) and 0.54 from that at 108 cm⁻¹ (60% O and 31% Rb). The polar vibrations' mean frequency, weighted by what each adds and taken over inverse squares, is 83 cm⁻¹.", "The lowest optical vibration's kinetic energy is 53% Rb, 34% O and 12% P, and the highest one's 92% H.", "The lowest vibration at Γ, at 21 cm⁻¹, is too near zero to tell whether the crystal would distort.", "A proton lies in a short hydrogen bond, which harmonic vibrations describe poorly.", "The structure's symmetry forbids piezoelectricity."], "on_the_method": {"known_error": "In our tests against measurements, in r²SCAN, electronic permittivities of main-group and closed-shell compounds were typically 4% too high (65 crystals), and static ones under 20 were 4% off (85, mostly measured at room temperature), but no tested crystal was molecular or hydrogen-bonded."}}, "run_times": {"this_property": ["r²SCAN DFPT Γ-point phonons, permittivity and Born charges with their ground state (56 atoms, 18 k-points, further k-points of its own for the field's response): 5.3 min on 16 vCPUs (Intel Xeon)."]}}